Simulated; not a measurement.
{"formula": "C5H4N2O4Zn", "space_group": "P2_1/c", "property": "band gap", "method": {"name": "HSE06, without phonons or spin–orbit coupling, but for the values that name the coupling", "program": "dft", "known_error": "In our tests on crystals other than halides to which it gave 4 to 6 eV, HSE06 missed 14 measured band gaps by 0.4 eV on average, nearly always too narrow, and 28 edges of absorption by as much, either way."}, "notes": ["Coordinates of k are in the reciprocal axes of the conventional cell."], "structure": {"cell": {"a": 8.361, "b": 9.301, "c": 8.092, "beta": 93.36}, "sites": [["Zn", "4e", 0.123, 0.2411, 0.3766], ["C", "4e", 0.0233, 0.0185, 0.0925], ["C", "4e", 0.0856, 0.53, 0.0151], ["C", "4e", 0.4087, 0.0642, 0.8044], ["C", "4e", 0.4278, 0.5688, 0.6845], ["C", "4e", 0.4766, 0.2311, 0.4148], ["O", "4e", 0.0066, 0.0748, 0.802], ["O", "4e", 0.0883, 0.1386, 0.1214], ["O", "4e", 0.0977, 0.655, 0.0744], ["O", "4e", 0.2, 0.0485, 0.4805], ["N", "4e", 0.35, 0.3095, 0.3655], ["N", "4e", 0.3876, 0.699, 0.6141], ["H", "4e", 0.2751, 0.7432, 0.5941], ["H", "4e", 0.3297, 0.5192, 0.2564], ["H", "4e", 0.3386, 0.493, 0.7193], ["H", "4e", 0.4725, 0.1264, 0.4711]], "relaxed_in": "r²SCAN+rVV10", "starting_structure": "a measured one from the Crystallography Open Database"}, "values": {"band_gap_eV": 4.22, "gap_type": "direct", "valence_top_at": "zone-boundary point k = (0.5, 0, 0)", "conduction_bottom_at": "zone-boundary point k = (0.5, 0, 0)", "least_direct_gap_eV": 4.22, "band_gap_with_spin_orbit_eV": 4.22}, "ground_state": {"method": "r²SCAN+rVV10", "program": "dft", "energy_above_hull_meV_per_atom": 146, "band_gap_eV": 3.27, "magnetic_order": "none"}, "notes_on_the_results": {"notes": ["The valence bands are as high at Γ, to within 0.01 eV.", "Spin–orbit coupling doesn't change the gap in r²SCAN on this structure, and so is taken not to change HSE06's."]}, "run_times": {"this_property": ["HSE06 single point with band energies (64 atoms, 8 k-points, bands at 5 k-points): 34 s on 16 vCPUs (AMD EPYC).", "r²SCAN single point, 2 runs (64 atoms): 12 s (16 k-points) and 18 s (72 k-points) on 16 vCPUs (AMD EPYC).", "r²SCAN single point with band energies, 2 runs (64 atoms, 16 k-points): 15 s (bands at 25 k-points) and 35 s (bands at 68 k-points) on 16 vCPUs (AMD EPYC).", "r²SCAN+SOC single point with band energies (64 atoms, 16 k-points, with a search for the band edges over many further k-points): 36 s on 16 vCPUs (AMD EPYC).", "Together these used 40 vCPU-minutes.", "Of these, the runs added for a study of the band edges with spin–orbit coupling (methods run: r²SCAN, r²SCAN+SOC) used 31 vCPU-minutes.", "A calculation may also rest on runs that weren't added for it."]}}